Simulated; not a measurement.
{"formula": "MgTi4(PO4)6", "space_group": "R-3", "property": "phonon spectrum", "method": {"name": "harmonic phonons by finite displacements in r²SCAN", "program": "The DFT code for the forces and phonopy 4.13 for the interpolation, with our own scripts for the force constants and sums", "known_error": "In our tests of r²SCAN on insulators without moments, the highest optical frequency at Γ, without any longitudinal shift, was typically 1.3% from the measured one (91 crystals) and the entropy at 298 K 1.2% (62), with nine in ten within about 6 and 4%, but one soft polar mode was 30% too low."}, "notes": ["The force constants are from frozen waves at 4 distinct wavevectors, on a superlattice that is at least 16 Å across.", "The LO–TO splitting is from Born charges and ε∞ found by perturbation theory with r²SCAN.", "The optical frequencies at Γ are without the shift of the longitudinal modes.", "The sums over the modes are given whether or not the crystal survives to each temperature, and leave out anharmonicity and thermal expansion.", "An instability between the calculated wavevectors could be missed, as could a weak one to a uniform strain.", "The Debye temperature is that of a Debye spectrum with the same mean frequency, and can lie far from the usual one, which rests on the sound waves.", "The dispersion's lines are in the reciprocal axes of the conventional cell, and run from Γ up to the wave that doubles the primitive cell. A point with * is interpolated, which is least sure for the lowest branches, and can make a real mode imaginary. At ζ = 0 the longitudinal modes have their shift for that direction. Only the lowest and the highest modes are listed, and … stands for the rest.", "Wavevectors q are in the reciprocal axes of the conventional cell.", "The remaining notes are on the crystal's structure and ground state.", "In a wide-gap oxide of Ti, V, Nb, Ta, Mo or W, the gap in r²SCAN is typically 0 to 15% below the measured edge of absorption, by our tests."], "values": {"has_imaginary_modes": false, "highest_frequency_cm-1": 1290, "optical_frequencies_at_gamma_cm-1": [92, 92, 92, 104, 104, 147, 150, 150, 152, 166, 174, 174, 182, 182, 190, 198, 198, 201, 208, 214, 214, 233, 233, 243, 256, 256, 262, 262, 262, 272, 272, 278, 289, 289, 294, 314, 319, 324, 324, 347, 355, 355, 361, 361, 366, 366, 371, 371, 375, 396, 435, 435, 438, 440, 441, 441, 448, 453, 453, 481, 535, 535, 537, 537, 555, 559, 578, 590, 590, 598, 598, 602, 629, 651, 651, 668, 668, 689, 942, 942, 943, 943, 972, 972, 973, 973, 999, 1009, 1043, 1043, 1047, 1047, 1067, 1068, 1080, 1090, 1090, 1090, 1090, 1162, 1217, 1264], "highest_longitudinal_frequency_at_gamma_cm-1": 1289, "frequencies_at_zone_boundary_cm-1": {"q = (1/2, 0, 1/2)": [59, 71, 89, 91, 98, 112, 118, 120, 121, 128, 134, 152, 162, 165, 168, 182, 187, 187, 200, 204, 209, 211, 220, 222, 225, 231, 238, 244, 246, 251, 270, 270, 279, 283, 285, 290, 298, 300, 304, 306, 324, 339, 347, 349, 350, 359, 360, 364, 370, 375, 385, 399, 410, 428, 434, 441, 443, 447, 447, 454, 456, 467, 472, 540, 540, 548, 550, 559, 560, 584, 586, 595, 597, 604, 604, 646, 646, 657, 662, 671, 677, 941, 946, 947, 957, 970, 977, 981, 989, 1001, 1005, 1043, 1046, 1056, 1059, 1064, 1072, 1080, 1081, 1096, 1097, 1162, 1195, 1250, 1251], "q = (0, 1/2, 1)": [81, 82, 91, 94, 97, 104, 116, 118, 124, 126, 132, 143, 144, 157, 160, 160, 172, 182, 187, 199, 203, 214, 214, 234, 236, 236, 254, 254, 255, 263, 270, 275, 275, 284, 289, 293, 300, 302, 303, 310, 330, 332, 343, 343, 355, 357, 365, 365, 369, 373, 389, 389, 404, 414, 426, 434, 441, 445, 449, 449, 451, 476, 477, 531, 542, 548, 553, 556, 558, 585, 590, 591, 598, 598, 608, 642, 653, 656, 662, 675, 677, 939, 943, 950, 955, 969, 971, 982, 993, 1000, 1005, 1043, 1047, 1054, 1054, 1068, 1076, 1085, 1086, 1090, 1092, 1152, 1193, 1234, 1271], "q = (0, 0, 3/2)": [84, 84, 88, 88, 99, 106, 114, 114, 120, 120, 124, 146, 172, 172, 177, 177, 179, 191, 202, 202, 214, 226, 228, 230, 230, 234, 246, 246, 246, 246, 264, 264, 271, 271, 280, 280, 290, 300, 311, 314, 326, 326, 340, 340, 349, 360, 360, 365, 365, 393, 393, 401, 401, 411, 424, 443, 443, 445, 445, 445, 445, 479, 496, 541, 541, 550, 550, 556, 566, 587, 595, 599, 599, 606, 606, 648, 648, 660, 660, 672, 676, 939, 939, 943, 943, 968, 968, 978, 978, 1000, 1043, 1043, 1047, 1047, 1052, 1064, 1071, 1087, 1087, 1094, 1094, 1154, 1189, 1209, 1290]}, "dispersion_cm-1": {"(ζ, 0, 0)": {"ζ = 0": [0, 0, 0, 92, 92, 92, 104, 104, 147, 150, 150, 152, 166, 174, 175, 182, 182, 190, 198, 200, "…", 1090, 1162, 1217, 1217, 1264], "ζ = 3/4*": [76, 85, 89, 90, 92, 102, 110, 117, 122, 130, 143, 148, 161, 165, 167, "…", 1095, 1151, 1196, 1219, 1280], "ζ = 3/2": [81, 82, 91, 94, 97, 104, 116, 118, 124, 126, 132, 143, 144, 157, 160, "…", 1092, 1152, 1193, 1234, 1271]}, "(ζ, ζ, 0)": {"ζ = 0": [0, 0, 0, 92, 92, 92, 104, 104, 147, 150, 150, 152, 166, 174, 175, 182, 182, 190, 198, 200, "…", 1090, 1162, 1217, 1217, 1264], "ζ = 1/3*": [68, 75, 79, 82, 93, 105, 106, 112, 130, 133, 141, 144, 157, 161, 169, "…", 1097, 1159, 1194, 1242, 1261], "ζ = 1/2": [81, 82, 91, 94, 97, 104, 116, 118, 124, 126, 132, 143, 144, 157, 160, "…", 1092, 1152, 1193, 1234, 1271]}, "(0, 0, ζ)": {"ζ = 0": [0, 0, 0, 92, 92, 92, 104, 104, 148, 150, 150, 152, 166, 174, 174, 182, 182, 190, 198, 198, 201, 208, 214, 214, "…", 1090, 1090, 1116, 1195, 1217, 1289], "ζ = 3/4*": [49, 49, 73, 93, 93, 97, 108, 108, 135, 140, 140, 151, 166, 173, 173, 177, 177, 196, 200, 200, 204, 209, "…", 1094, 1094, 1131, 1200, 1209, 1289], "ζ = 3/2": [84, 84, 88, 88, 99, 106, 114, 114, 120, 120, 124, 146, 172, 172, 177, 177, 179, 191, 202, 202, 214, 226, "…", 1094, 1094, 1154, 1189, 1209, 1290]}}, "density_of_states": {"bin_width_cm-1": 100, "percent_of_modes": [5, 14, 17, 14, 11, 10, 7, 0, 0, 8, 11, 2, 2]}, "mean_frequency_cm-1": 507, "mean_frequency_by_element_cm-1": {"Mg": 254, "Ti": 336, "P": 644, "O": 512}, "debye_temperature_of_the_mean_frequency_K": 972, "widest_gap_cm-1": 250, "branch_groups": [{"branches": 63, "range_cm-1": [0, 502], "kinetic_energy_percent": {"O": 70, "Ti": 16}}, {"branches": 6, "range_cm-1": [530, 566], "kinetic_energy_percent": {"O": 61, "P": 33}}, {"branches": 6, "range_cm-1": [578, 610], "kinetic_energy_percent": {"O": 54, "P": 32, "Ti": 14}}, {"branches": 6, "range_cm-1": [629, 689], "kinetic_energy_percent": {"O": 62, "P": 29}}, {"branches": 20, "range_cm-1": [939, 1098], "kinetic_energy_percent": {"O": 72, "P": 27}}, {"branches": 1, "range_cm-1": [1116, 1163], "kinetic_energy_percent": {"O": 68, "P": 31}}, {"branches": 3, "range_cm-1": [1189, 1290], "kinetic_energy_percent": {"O": 67, "P": 32}}], "zero_point_energy_meV_per_atom": 94.2, "vibrational_free_energy_meV_per_atom": {"50 K": 94, "100 K": 93, "200 K": 87, "298 K": 74, "600 K": 5, "1000 K": -138}, "vibrational_entropy_J_per_K_mol_atoms": {"50 K": 0.8, "100 K": 3.3, "200 K": 9.4, "298 K": 15.0, "600 K": 28.2, "1000 K": 39.8}, "isochoric_heat_capacity_J_per_K_mol_atoms": {"50 K": 1.9, "100 K": 5.8, "200 K": 12.1, "298 K": 15.9, "600 K": 21.4, "1000 K": 23.5}, "isochoric_specific_heat_at_298_K_J_per_g_K": 0.71, "mean_on_site_force_constant_N_per_m": {"Mg": 109, "Ti": 410, "P": 984, "O": 355}, "rms_displacement_along_one_axis_at_298_K_Å": {"Mg": 0.09, "Ti": 0.066, "P": 0.066, "O": 0.097}, "rms_displacement_along_one_axis_at_0_K_Å": {"Mg": 0.057, "Ti": 0.038, "P": 0.039, "O": 0.059}, "rms_displacement_by_axis_at_298_K_Å": {"Mg": {"c": 0.072, "perpendicular to c": 0.098}, "Ti": {"c": 0.065, "perpendicular to c": 0.067}, "P": {"c": 0.073, "perpendicular to c": 0.063}, "O": {"c": 0.097, "perpendicular to c": 0.097}}}, "structure": {"cell": {"a": 8.577, "c": 20.561}, "sites": [["Mg", "3a", 0, 0, 0], ["Ti", "6c", 0, 0, 0.146], ["Ti", "6c", 0, 0, 0.3687], ["P", "18f", 0.008, 0.2925, 0.7461], ["O", "18f", 0.0124, 0.1922, 0.8081], ["O", "18f", 0.0091, 0.1904, 0.6865], ["O", "18f", 0.0218, 0.1964, 0.4191], ["O", "18f", 0.0276, 0.8433, 0.9241]], "relaxed_in": "r²SCAN", "starting_structure": "a calculated one from the Materials Project"}, "ground_state": {"method": "r²SCAN", "program": "dft", "energy_above_hull_meV_per_atom": 0, "magnetic_order": "none"}, "notes_on_the_results": {"notes": ["The zone's boundary is listed only where a wave doubles the cell. The softest mode there has 61% of its kinetic energy on O, 19% on P and 17% on Ti. O moves furthest."]}, "run_times": {"this_property": ["r²SCAN single point, 164 runs: from 12 s (35 atoms, 4×4×4 k-mesh) to 58 s (70 atoms, 32 k-points) on 16 vCPUs, summing to 1.7 h.", "r²SCAN DFPT permittivity and Born charges with their ground state (35 atoms, 3×3×3 k-mesh, further k-points of its own for the field's response): 24 s on 16 vCPUs (AMD EPYC).", "phonopy, phonon spectrum and thermal properties from given force constants (35 atoms): 9 s on 4 vCPUs (AMD EPYC).", "phonopy, phonon density of states from given force constants (35 atoms): 4 s on 4 vCPUs (AMD EPYC).", "phonopy, phonon dispersion from given force constants (35 atoms): 2 s on 4 vCPUs (AMD EPYC).", "Together these used 27 vCPU-hours."]}}